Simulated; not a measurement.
{"formula": "CsY(BH4)4", "space_group": "I4_1/a", "property": "Bader charges", "method": {"name": "r²SCAN, with Bader's analysis of the density", "program": "our DFT code", "known_error": "In our tests on over 100 crystals, our DFT code's and VASP's mean charges of an element differed by 0.01 e in the median, and by about 0.3 e at most, in perchlorates, where our DFT code's match a calculation with all the electrons."}, "notes": ["A Bader charge is not an oxidation state: in a salt it's usually smaller, and in an alloy it also counts how the atoms share the space.", "Our own script averages the atoms' charges, and gives any maximum of the density on a bond between two like atoms of a non-metal or metalloid to those atoms.", "The remaining notes are on the crystal's structure and ground state.", "The gap in r²SCAN is typically 20 to 30% too narrow, by our tests."], "values": {"mean_charges_e": {"Cs": 0.91, "Y": 2.11, "B": 1.77, "H": -0.63}, "mean_basin_volumes_Å3": {"Cs": 40.9, "Y": 13.6, "B": 4.0, "H": 11.2}}, "structure": {"origin_choice": 2, "cell": {"a": 7.576, "c": 18.629}, "sites": [["Cs", "4a", 0, 0.25, 0.125], ["Y", "4b", 0, 0.25, 0.625], ["B", "16f", 0.1124, -0.0022, 0.6962], ["H", "16f", 0.0435, 0.4712, 0.7099], ["H", "16f", 0.1203, 0.4681, 0.369], ["H", "16f", 0.1271, 0.0801, 0.9805], ["H", "16f", 0.1151, 0.446, 0.543]], "relaxed_in": "r²SCAN", "starting_structure": "a calculated one from the Materials Project"}, "ground_state": {"method": "r²SCAN", "program": "our DFT code", "energy_above_hull_meV_per_atom": 0, "magnetic_order": "none"}, "notes_on_the_results": {"notes": ["The basins leave out 7% of the cell, where the density is under 0.001 electrons per bohr³."]}, "run_times": {"this_property": ["Our DFT code, r²SCAN single point with Bader charges (44 atoms, 75 k-points): 14 s on 16 vCPUs (AMD EPYC)."]}}